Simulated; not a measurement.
{"material": "amorphous Sc₀.₈Er₀.₂O₁.₅ on Si", "family": "amorphous insulators on silicon, germanium and other cubic channels", "design": {"channel": "Si", "host": "Sc", "guest": "Er", "share": 0.2, "nitrogen": 0}, "what": "band alignment of amorphous Sc₀.₈Er₀.₂O₁.₅ and Si(001), as the mean of 10 stacks", "method": "A stack is periodic, with two abrupt interfaces on Si(001), and has no native oxide, interlayer or hydrogen. No fixed charge is added. The insulator has just enough extra anions to take the electrons of the faces' cut bonds. The insulator was melted and quenched between the faces by the learned potential PET-MAD, with every mass set to 25 u, under restraints that keep the channel whole, its back bonds free of anions, the anions apart and the film unpolarised. Then r²SCAN relaxed it for up to about eight steps at one k-point, with the channel's inner planes held, and lined up the two sides by the potentials at their atoms. The insulator's edges are medians over 4 cells of the glass alone, which PET-MAD quenched and r²SCAN relaxed. They are from PBE0 with 1/ε∞ of exact exchange, in one snapshot of PET-MAD's zero-point and 300 K vibrations. The channel's edges are HSE06's at r²SCAN's lattice, with the valence edge raised as spin–orbit coupling raises r²SCAN's. The code is our DFT code, but for the channel's lattice and spin–orbit shift and the glass's ε∞, which are VASP's. VASP is version 6.6.1, in our patched build r9 for the channel, and our patched build r10 for the permittivity. Stacks and cells of the glass are tested by their structures, with limits of our own, and those that fail are left out of the means. A stack fails if no chain of bonds leads through its insulator, if it holds a molecule of N₂, or if it partly crystallised. A cell of the glass fails for either of the last two reasons, and also counts as partly crystallised if neighbouring cations' bond-order vectors q₆ overlap by over 0.5 on average. One with a bond between two anions is also run in r²SCAN on 2×2×2 k-points, and fails unless it has a gap of at least 0.5 eV there. Any that fail several tests are counted under only one. The method's own check against measurements was made without these tests. In 1 of the 4 cells of the glass that count, the conduction edge passes over a different number of empty levels in the snapshot than at rest, so its shift with the vibrations is partly a change of level. PET-MAD gives forces in two ways, as the gradient of its energy and by a quicker direct prediction, which needn't agree with it. The glass alone was quenched with the gradient. The stacks, and the glasses in the method's own check against measurements, were quenched with the direct forces. On average, the middles of the stacks' films are 92% as dense as the glass. The optical permittivity is from r²SCAN in VASP.", "check_against_measurements": {"summary": "This method failed its check, against internal photoemission from one group on 12 channels and photoemission from seven groups on silicon. Between channels, a change in the insulator's conduction edge over the channel's valence edge was 0.68 eV off (root mean square), where 0.5 was allowed and predicting no change gives 0.70. A change of insulator was 0.69 eV off for electrons, against 0.64, and 0.87 for holes, against 0.92. Without silica, both were about twice as far off as predicting no change. Against internal photoemission, the conduction edges of insulators other than silica lay 0.5 eV too low on silicon, on average, and 0.5 eV too high on germanium. Barriers for holes were 0.7 eV too high on average, and Al₂O₃'s and HfO₂'s on silicon 0.9 to 2.3 eV too high. Nine of the alloy channels weren't compared, SiGe among them. The channel's gap, which the barrier for electrons subtracts, is unchecked, as are the density, the permittivity and the bonds.", "properties": {}}, "known_limit": "Where our DFT code holds a lanthanide's 4f shell in the core, it uses pslibrary's PAW files with an added f projector. That projector was set by agreement with VASP, so a repeat in VASP isn't wholly independent.", "caveats": ["The potential feels no long-range field, and it sets where the ions near the interface end up, and so the interface's dipole. Melting eight pairs again in r²SCAN moved their mean barriers by up to 0.7 eV, and the standard errors leave that out.", "A stack has a gap if r²SCAN gives it over 0.3 eV at its one k-point. The others are averaged in, and the mean is unsound if they are the majority.", "The learned potential treated Er as Y. DFT has Er with its 4f shell in the core, so the edges leave out any 4f levels.", "By our own rule, a cell is partly crystallised if its cations' strongest Bragg peak is over half a perfect crystal's. Glassy ones have 0.15 to 0.4 of it, and some lie between.", "The hybrid's gaps of these glasses can miss those of real films by about 2 eV either way. Silica's is 9.9 eV against a measured 8.9 (Afanas'ev and Stesmans, 2000)."], "against_photoemission": "This very pair wasn't compared. In the check's Sc₂O₃ on Si, the insulator's conduction edge over the channel's valence edge is 0.33 eV below one group's measured value, and the barrier for holes is 0.51 eV above what follows from that group's gap of the insulator. This design may miss by another amount.", "percent_of_stacks_with_a_gap": 100.0, "channel_gap_ev": 1.117, "values": {"electron_barrier_ev": 1.704, "hole_barrier_ev": 3.203, "insulator_gap_ev": 6.024, "density_g_cm3": 4.803, "optical_permittivity": 4.082}, "standard_errors_of_sampling": {"electron_barrier_ev": 0.137, "hole_barrier_ev": 0.113, "insulator_gap_ev": 0.154, "density_g_cm3": 0.045, "optical_permittivity": 0.024}, "standard_deviation_between_stacks_ev": 0.247, "with_the_glass_edges_from": {"r2scan": {"electron_barrier_ev": 1.006, "hole_barrier_ev": 2.296}, "hse06": {"electron_barrier_ev": 1.52, "hole_barrier_ev": 2.966}, "dielectric_dependent_pbe0_at_rest": {"electron_barrier_ev": 1.858, "hole_barrier_ev": 3.327}}, "tests_of_the_structures": {"stacks": {"calculated": 10, "passed": 10}, "cells_of_the_glass": {"calculated": 6, "passed": 4, "partly_crystallised": 2}}, "definitions": "The barrier for holes is the channel's valence edge less the insulator's, and that for electrons is the insulator's conduction edge less the channel's. By our own rule, the glass's valence edge passes over one filled level for every 20 anions, which in oxides usually puts it 0.2 to 0.7 eV under the highest, and with nitrogen can put it further. Its conduction edge passes over up to as many empty levels that are spread over fewer than ten atoms.", "run_times": ["r²SCAN and HSE06 on the channel's crystal in our DFT code (8 atoms): 26 s on 16 vCPUs (Intel Xeon).", "melt and quench of the insulator on the channel with PET-MAD, 10 runs (219 atoms): 713 to 1,562 s each on 16 vCPUs (AMD EPYC, Intel Xeon).", "r²SCAN relaxation of the stack in our DFT code, 10 runs (219 atoms): 120 to 293 s each on 16 vCPUs (AMD EPYC, Intel Xeon).", "melt, quench and vibrations of the glass with PET-MAD, on its energy's gradient, 6 runs (100 atoms): 2,928 to 3,114 s each on 4 vCPUs (AMD EPYC).", "r²SCAN relaxation of the glass in our DFT code, 6 runs (100 atoms): 92 to 384 s each on 16 vCPUs (AMD EPYC, Intel Xeon).", "levels of the glass in our DFT code, once with HSE06 and twice with dielectric-dependent PBE0, 6 runs (100 atoms): 246 to 426 s each on 16 vCPUs (AMD EPYC)."]}